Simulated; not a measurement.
{"material": "amorphous Al₅₆Si₃₀La₁₄ oxide", "family": "amorphous high-κ oxides", "design": {"base": "Al", "second": "Si", "second_percent": 30, "third": "La", "third_percent": 14, "fourth": null, "fourth_percent": 0, "nitrogen": 0}, "nominal_atomic_percent": {"Al": 21.13, "La": 5.28, "O": 62.26, "Si": 11.32}, "method": "One cell of this glass, which learned potentials quenched from the melt and DFT then relaxed. One cell's values scatter about the glass's. Springs kept the hot anions from pairing. So fast a quench leaves more disorder than a real glass has, and the composition may really crystallise or unmix. VASP then calculated the cells in r²SCAN+rVV10 at one k-point, without spin. A learned potential proposes how the ions follow a strain or a field, and directions in which it slides are pinned. That can leave one cell's modulus a fifth too high. The moduli are Voigt's averages, an upper bound. Neighbours are counted within 1.32 times the cation's usual distance to its three nearest anions, and their means are over the cations. The mean bond length averages each kind of bond's median. The formation energy is from the elements' crystals and molecules, with no correction. The electrons' responses are plain r²SCAN's. The spectrum is of independent electrons on a finer mesh, with the empty bands raised by HSE06's shift. Tauc's line is fitted where α is 30,000 to 200,000 per cm, and no gap is given where it ends well below the cells' lowest transitions. The index is at 633 nm, from ε∞ in a finite field, with that spectrum's dispersion.", "check_against_measurements": {"summary": "Against measurements on dense films and bulk glasses of oxides and oxynitrides, this method's mean error, and its root-mean-square error in a change, were: density 1% low and 5% (45 cases); Young's modulus 18% low and 21% (29 cases); index 1% high and 3% (34 cases); dielectric constant κ 3% low and 37% (76 cases); Tauc gap 13% low and 23% (31 cases, and 1 with no value). Over amorphous materials of all sorts, they were 1% high and 2% for 50 bond lengths, and 1% high and 13% for 53 coordination numbers. No formation energy or thermal conductivity was compared.", "properties": {"density": {"bar": "met", "least_change_taken_as_resolved": "12%"}, "Young's modulus": {"bar": "missed, with an error in a change of 21% (23% among films), against a bar of 11% and 64% for predicting no change", "least_change_taken_as_resolved": "26%"}, "refractive index": {"bar": "missed, with an error in a change of 4.1% among films, against a bar of 3.5% and 19% for predicting no change", "least_change_taken_as_resolved": "7%"}, "dielectric constant κ": {"bar": "missed, with an error in a change of 37% (45% among films), against a bar of 15% and 90% for predicting no change", "least_change_taken_as_resolved": "57%"}, "Tauc gap": {"bar": "missed, with an error in a change of 23%, against a bar of 9% and 39% for predicting no change", "least_change_taken_as_resolved": "26%"}, "mean bond length": {"bar": "missed, with an error in a change of 2.7% among films, against a bar of 2% and 22% for predicting no change", "least_change_taken_as_resolved": "4%"}, "mean coordination number": {"bar": "missed, with an error in a change of 13% (15% among films), against a bar of 10% and 69% for predicting no change", "least_change_taken_as_resolved": "17%"}}}, "atoms_in_the_cell": {"Al": 20, "La": 6, "O": 61, "Si": 11}, "density_g_per_cm3": 3.721, "youngs_modulus_gpa": 116.429, "mean_coordination": 4.919, "mean_bond_length_angstrom": 1.969, "formation_energy_ev_per_atom": -3.254, "static_dielectric_constant": 10.041, "refractive_index": 1.717, "tauc_gap_ev": 6.33, "bulk_modulus_gpa": 85.601, "shear_modulus_gpa": 45.719, "electronic_dielectric_constant": 2.907, "hse06_gap_between_levels_at_gamma_ev": 5.877, "failures": [], "structure_from_the_learned_potential": {"cubic_cell_side_angstrom": 10.581, "positions_angstrom": {"Al": [[1.321, 4.015, 2.322], [7.906, 2.863, 9.712], [2.881, 3.1, 7.296], [8.723, 8.314, 2.501], [1.708, 0.076, 6.514], [3.858, 1.744, 2.272], [7.791, 6.992, 4.83], [5.033, 3.834, 5.62], [5.999, 4.094, 8.298], [4.749, 9.551, 6.028], [2.415, 9.978, 0.997], [8.407, 10.409, 10.482], [2.297, 9.569, 4.015], [10.298, 2.302, 4.545], [10.278, 0.072, 2.278], [7.222, 5.971, 10.453], [8.5, 4.893, 2.724], [9.27, 2.508, 1.54], [3.126, 7.589, 2.36], [5.762, 9.138, 3.176]], "La": [[9.066, 7.771, 7.819], [2.909, 7.684, 8.802], [0.511, 2.147, 9.516], [10.387, 5.93, 0.28], [7.144, 1.151, 6.429], [4.506, 1.004, 9.171]], "O": [[9.664, 5.2, 6.952], [6.974, 7.128, 6.393], [0.751, 9.698, 5.157], [7.845, 3.193, 2.521], [9.628, 1.487, 3.2], [6.5, 2.199, 8.725], [0.018, 1.362, 1.005], [3.34, 3.126, 5.404], [3.085, 9.95, 5.623], [1.622, 10.374, 10.052], [6.123, 2.786, 4.694], [8.054, 1.491, 0.332], [8.946, 10.271, 6.21], [1.104, 1.536, 5.503], [2.129, 5.771, 9.714], [5.906, 9.919, 4.753], [8.593, 6.385, 9.419], [8.156, 5.984, 1.381], [3.939, 9.007, 3.13], [9.374, 9.609, 3.562], [4.509, 7.909, 6.736], [10.085, 4.13, 2.304], [4.589, 9.278, 9.751], [5.982, 7.173, 10.539], [3.273, 3.52, 2.489], [1.5, 4.176, 6.993], [9.309, 7.836, 5.391], [2.997, 1.134, 3.678], [1.077, 9.555, 7.743], [2.888, 3.227, 9.136], [1.913, 7.78, 3.728], [0.237, 8.072, 9.671], [2.469, 1.357, 7.587], [5.575, 1.732, 2.365], [7.219, 7.974, 3.417], [2.65, 8.228, 0.817], [9.032, 2.804, 8.165], [6.095, 9.393, 1.462], [9.381, 3.558, 10.559], [5.296, 5.797, 8.11], [1.541, 5.759, 2.39], [4.688, 3.336, 7.313], [3.432, 0.841, 0.894], [10.039, 7.114, 2.751], [5.031, 5.551, 5.488], [4.17, 4.584, 0.395], [6.83, 4.349, 9.869], [9.694, 10.478, 9.218], [7.224, 9.4, 9.688], [0.664, 5.73, 4.903], [7.179, 4.105, 6.933], [9.121, 2.926, 5.605], [1.525, 3.796, 0.567], [5.325, 0.091, 7.236], [5.726, 4.35, 2.626], [4.139, 6.243, 2.484], [1.381, 10.063, 2.465], [8.133, 5.427, 4.283], [9.175, 9.495, 1.216], [1.169, 3.147, 3.842], [1.032, 6.84, 7.321]], "Si": [[5.939, 8.781, 10.535], [6.353, 2.922, 3.076], [9.739, 9.397, 5.121], [0.684, 5.501, 6.543], [8.771, 3.837, 6.904], [2.748, 4.399, 10.223], [2.295, 2.24, 4.594], [0.786, 6.621, 3.567], [4.315, 4.759, 2.015], [5.452, 6.563, 6.687], [0.476, 9.595, 9.244]]}}, "structure_relaxed_by_dft": {"cubic_cell_side_angstrom": 10.586, "positions_angstrom": {"Al": [[1.317, 4.014, 2.314], [7.912, 2.873, 9.704], [2.902, 3.065, 7.291], [8.73, 8.312, 2.533], [1.731, 0.063, 6.509], [3.853, 1.736, 2.243], [7.832, 6.995, 4.87], [4.983, 3.847, 5.576], [6.017, 4.132, 8.275], [4.774, 9.589, 6.015], [2.387, 9.968, 0.98], [8.41, 10.413, 10.523], [2.306, 9.559, 4.019], [10.309, 2.305, 4.562], [10.275, 0.058, 2.312], [7.172, 5.953, 10.512], [8.532, 4.906, 2.758], [9.268, 2.512, 1.547], [3.126, 7.589, 2.361], [5.775, 9.132, 3.195]], "La": [[8.661, 8.0, 7.962], [2.943, 7.613, 8.76], [0.512, 2.099, 9.522], [10.353, 5.92, 0.228], [7.156, 1.25, 6.411], [4.537, 1.012, 9.161]], "O": [[9.792, 5.26, 7.045], [6.932, 7.133, 6.385], [0.772, 9.689, 5.173], [7.859, 3.203, 2.529], [9.622, 1.48, 3.223], [6.53, 2.219, 8.684], [10.545, 1.322, 1.005], [3.347, 3.087, 5.389], [3.114, 9.982, 5.606], [1.527, 10.328, 10.081], [6.124, 2.839, 4.671], [8.025, 1.492, 0.316], [8.961, 10.364, 6.211], [1.113, 1.518, 5.497], [2.052, 5.731, 9.724], [5.928, 9.955, 4.743], [8.491, 6.429, 9.437], [8.136, 5.968, 1.406], [3.952, 8.996, 3.142], [9.402, 9.585, 3.603], [4.52, 7.952, 6.72], [10.091, 4.127, 2.301], [4.598, 9.319, 9.77], [5.934, 7.169, 10.562], [3.285, 3.517, 2.489], [1.492, 4.075, 6.96], [9.278, 7.883, 5.538], [3.004, 1.113, 3.647], [1.088, 9.564, 7.729], [2.91, 3.215, 9.125], [1.911, 7.774, 3.725], [0.167, 7.994, 9.551], [2.516, 1.321, 7.591], [5.574, 1.745, 2.341], [7.233, 7.971, 3.457], [2.65, 8.227, 0.817], [9.078, 2.828, 8.177], [6.119, 9.393, 1.482], [9.377, 3.554, 10.566], [5.256, 5.82, 8.089], [1.531, 5.758, 2.363], [4.718, 3.354, 7.28], [3.4, 0.836, 0.861], [10.018, 7.094, 2.8], [4.982, 5.562, 5.461], [4.132, 4.617, 0.39], [6.802, 4.342, 9.881], [9.639, 10.397, 9.201], [7.231, 9.368, 9.715], [0.66, 5.697, 4.891], [7.264, 4.199, 6.981], [9.181, 3.003, 5.627], [1.525, 3.725, 0.571], [5.39, 0.084, 7.243], [5.743, 4.364, 2.562], [4.138, 6.244, 2.515], [1.38, 10.061, 2.471], [8.16, 5.429, 4.323], [9.163, 9.492, 1.248], [1.172, 3.116, 3.813], [1.493, 6.753, 7.183]], "Si": [[5.913, 8.779, 10.571], [6.355, 2.943, 3.045], [9.758, 9.412, 5.176], [0.799, 5.487, 6.534], [8.857, 3.914, 6.941], [2.717, 4.375, 10.222], [2.298, 2.211, 4.57], [0.792, 6.605, 3.567], [4.304, 4.77, 2.011], [5.403, 6.575, 6.653], [0.443, 9.532, 9.202]]}}, "run_times": ["melt and quench on the learned potential PET-MAD-S 1.6, 6 runs (98 to 101 atoms): 3,448 to 4,534 s each on 4 vCPUs (AMD EPYC, Intel Xeon).", "r²SCAN+rVV10 relaxation in VASP, 6 runs (98 to 101 atoms): 207 to 1,031 s each on 16 vCPUs (AMD EPYC, Intel Xeon).", "r²SCAN response to a field in VASP, 4 runs (98 to 101 atoms): 802 to 1,824 s each on 16 vCPUs (AMD EPYC, Intel Xeon).", "r²SCAN+rVV10 force constants in VASP, 4 runs (98 to 101 atoms): 414 to 833 s each on 16 vCPUs (AMD EPYC, Intel Xeon).", "r²SCAN+rVV10 elastic constants in VASP, 6 runs (98 to 101 atoms): 696 to 1,156 s each on 16 vCPUs (AMD EPYC, Intel Xeon).", "HSE06 levels in VASP, 4 runs (98 to 101 atoms): 140 to 191 s each on 16 vCPUs (AMD EPYC, Intel Xeon).", "r²SCAN optical spectrum in VASP, 4 runs (98 to 101 atoms): 514 to 1,035 s each on 16 vCPUs (AMD EPYC, Intel Xeon)."]}